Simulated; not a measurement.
{"material": "amorphous SiO₂/largely crystalline HfO₂ with an oxide layer of Tb, at 10.9×10¹⁴ cations/cm²", "family": "thinner and thicker dipole layers between amorphous silica and largely crystalline hafnia", "design": {"dopant": "Tb", "codopant": null, "share": 50, "cations": 12}, "added_cations_1e14_per_cm2": {"Tb": 10.88}, "method": "Learned potentials made this structure. NEP89 quenched the two films, and PET-MAD relaxed them, and then, with every mass set to 25 u, melted the middle of the stack at 5000 K, held it at 3200 K for 4.5 ps, cooled it to 1400 K in 9 ps and then to 100 K, and relaxed it. r²SCAN in our DFT code at 500 eV (PAW, Γ point, dipole correction) then relaxed it for up to 12 steps, towards 0.12 eV/Å. Atoms tagged 0 stayed where the potentials put them, and those tagged 2 moved as one body. The undoped stacks' and crystalline oxides' values were calculated beforehand in our DFT code, with the same PAW files. A threshold shift is the vacuum step of a blank, which is the same stack with a layer of HfO₂, less this stack's. The learned potential is poor for open 4f shells, so it melted Y in place of Tb, and only the DFT relaxation tells the two apart. There Tb is trivalent, with its 4f electrons held in the core, so their levels are left out of the gap. The blank's layer has as many cations as this one. What HSE06 adds to the blank is taken from a blank with eight. No cell was tested for whether bonds still join the silica to the hafnia.", "check_against_measurements": "At this dose the method failed its check. With La, Al and Y, mean shifts from the blank were 0.37 V off, where predicting no shift gives 0.29, though the three came out in the measured order. From the stack with no layer, which wasn't the check's zero, they were 0.20 V off. The measured values were interpolated or scaled from other doses, and the other elements and quantities are unchecked at this one. No measured shift was compared for Tb.", "limits": "There is no silicon channel, gate metal or fixed charge, and the layer was put at the interface by hand. The potentials have no explicit long-range electrostatics. PET-MAD's energies favour large dipoles more than r²SCAN's do, so it probably exaggerates differences between layers. The slab's free faces can set its gap. The melt's height is fixed by an assumed volume for each oxide, which the added thickness mostly repeats.", "note": "This is one small glass. Its step scatters from glass to glass by 0.6 to 1.2 V, depending on the layer, so only the mean of many is a prediction. A state's shares are as our DFT code divides it among the atoms, and another division would give other shares.", "caution": "Some of these results are doubtful; see the notes after them.", "zero_of_the_shifts": "The blank only adds HfO₂ to HfO₂, which should shift nothing, yet its vacuum step lies 0.41 ± 0.05 V from that of the stack with no layer, for an unknown cause. So the zero of these shifts is unsure by about that much, and those from the blank were mostly more negative than the measured ones.", "threshold_shift_of_all_cells_V": {"mean": -0.633, "standard_error": 0.089, "cells": 128, "mean_from_the_stack_with_no_layer": -0.223}, "r2SCAN": {"vacuum_step_hafnia_less_silica_eV": -1.456, "slab_gap_eV": 3.696, "highest_filled_state_shares": {"O": 0.94, "Si": 0.01, "Hf": 0.01, "Tb": 0.04}, "lowest_empty_state_shares": {"O": 0.39, "Si": 0.0, "Hf": 0.61, "Tb": 0.0}, "threshold_shift_V": -0.376, "largest_force_left_eV_per_angstrom": 0.47, "dopants": {"Tb": {"effective_coordination_number": 5.15, "oxygen_bond_angstrom": 2.255, "share_of_its_oxygens_on_Si": 0.32, "share_of_its_oxygens_on_Hf": 0.59}}, "Si_O_Si_bridges": 42, "oxygens_on_one_Si": 12, "O_O_bonds": 0}, "structure_from_the_learned_potentials": {"cell_angstrom": [10.5, 10.5, 31.0], "elements": "O Si O Si O O O Si Si Si Si O O O O O O O Si O O O O O O O O Si Si O O O Si Si Si Si O O O O O Si O Si Si O O Si O O O Si Si Si O O Si O O O O O O O O O O Si Si O O Si O O O Hf Hf O O O O Hf Hf O O Hf O O O Hf Hf O Hf O O O O O O Hf Hf Hf O Hf Hf O O O O O O O O O Hf Hf Hf O O O O Hf Hf O O O Hf O O Hf O Hf Hf O Hf O O O O Hf O O O O O Tb O O O O O Tb Tb Tb O Tb O O Tb Tb O O Tb O Tb O O Tb O Tb O O Tb O", "tags": "000111001000100001110011001000101100001100001110000111111100111110111110122111221122221221111121112222111211111111122221222222111121212122122222111111111111111111111111111111", "positions_angstrom": [[5.39, 8.342, 5.927], [2.246, 3.444, 6.011], [2.34, 6.485, 7.995], [2.528, 9.257, 11.447], [8.944, 5.978, 10.051], [5.784, 9.417, 13.053], [1.194, 2.421, 5.293], [0.856, 8.887, 6.509], [8.993, 4.433, 9.57], [4.861, 2.137, 6.625], [2.404, 6.354, 6.366], [0.125, 1.775, 7.618], [9.957, 1.636, 12.497], [1.341, 10.381, 6.072], [5.27, 7.155, 8.243], [6.27, 3.005, 6.637], [5.158, 4.375, 8.486], [3.801, 5.134, 12.841], [2.609, 1.757, 10.923], [1.023, 0.704, 17.752], [3.773, 2.955, 5.718], [7.704, 4.504, 8.521], [7.328, 1.877, 12.373], [1.204, 9.447, 12.313], [3.962, 6.274, 5.997], [1.108, 8.76, 8.107], [2.45, 8.386, 10.06], [6.443, 4.4, 7.49], [5.823, 9.786, 6.541], [7.312, 9.922, 5.952], [8.465, 0.32, 10.524], [1.628, 7.661, 5.771], [4.744, 9.241, 17.126], [6.999, 3.161, 11.438], [0.986, 2.712, 8.598], [5.941, 8.342, 9.098], [6.418, 5.698, 6.498], [5.719, 9.681, 8.169], [3.503, 8.273, 12.357], [0.938, 1.67, 14.567], [4.353, 1.982, 8.177], [0.433, 1.247, 6.115], [5.031, 0.62, 6.067], [8.786, 10.09, 6.504], [0.676, 2.564, 13.214], [5.293, 8.484, 10.543], [0.047, 7.284, 16.894], [1.553, 7.498, 9.009], [9.752, 8.802, 6.242], [9.444, 0.815, 5.653], [1.853, 4.984, 5.676], [5.364, 5.376, 13.157], [9.914, 7.042, 10.769], [5.153, 8.281, 12.166], [3.624, 2.953, 10.447], [5.773, 6.829, 12.529], [8.542, 0.86, 12.046], [6.127, 2.643, 10.175], [0.121, 3.906, 9.246], [8.699, 10.322, 8.12], [7.532, 8.354, 9.341], [5.731, 5.337, 14.726], [6.308, 4.304, 12.309], [0.844, 6.526, 10.103], [1.494, 1.729, 9.754], [2.088, 3.343, 7.61], [10.085, 6.827, 12.341], [8.629, 9.538, 9.548], [4.799, 3.017, 9.346], [8.469, 3.544, 10.815], [8.515, 10.083, 12.999], [5.295, 6.881, 6.641], [1.017, 9.377, 15.691], [7.778, 0.502, 25.703], [7.45, 9.252, 23.889], [4.753, 5.531, 21.64], [4.899, 9.398, 21.542], [8.769, 7.616, 21.834], [10.219, 0.507, 25.652], [4.921, 9.259, 23.693], [0.74, 9.152, 19.719], [1.926, 4.12, 19.906], [1.088, 4.002, 24.178], [2.527, 4.001, 25.704], [4.968, 7.507, 25.651], [8.924, 5.752, 25.278], [6.108, 4.036, 22.018], [7.778, 4.002, 25.707], [2.201, 2.252, 23.89], [7.235, 4.087, 19.627], [7.439, 7.478, 20.226], [8.946, 0.421, 21.695], [9.786, 5.635, 17.855], [2.497, 7.124, 18.032], [2.528, 0.501, 25.704], [8.975, 5.197, 16.066], [8.264, 5.42, 20.776], [8.092, 6.707, 18.431], [7.45, 2.254, 23.891], [3.672, 5.752, 25.279], [3.673, 9.251, 25.278], [6.338, 4.004, 24.179], [8.652, 0.785, 18.254], [9.953, 5.894, 21.653], [10.013, 9.248, 21.466], [2.2, 9.252, 23.89], [0.438, 5.969, 19.87], [3.157, 5.918, 20.356], [3.272, 8.718, 20.638], [8.722, 2.654, 20.419], [6.033, 2.344, 19.815], [5.849, 5.802, 19.968], [0.803, 4.235, 18.157], [7.924, 7.525, 15.009], [4.923, 2.275, 21.574], [1.087, 0.502, 24.179], [8.924, 2.253, 25.28], [10.219, 4.008, 25.648], [10.173, 2.259, 23.694], [0.883, 7.502, 21.958], [7.779, 7.502, 25.704], [1.088, 7.502, 24.176], [8.923, 9.252, 25.279], [2.528, 7.501, 25.702], [10.172, 9.262, 23.692], [10.171, 5.761, 23.693], [1.88, 7.5, 19.951], [1.497, 6.628, 14.549], [0.93, 0.4, 21.993], [1.936, 7.724, 16.116], [2.2, 5.751, 23.89], [10.203, 2.066, 21.616], [6.337, 7.502, 24.178], [3.54, 3.751, 21.5], [6.337, 0.502, 24.178], [1.052, 2.248, 20.043], [7.45, 5.752, 23.892], [10.219, 7.507, 25.649], [0.568, 4.073, 21.922], [3.673, 2.251, 25.28], [4.923, 2.258, 23.696], [4.968, 4.006, 25.651], [4.969, 0.504, 25.65], [4.921, 5.761, 23.694], [8.726, 9.028, 19.786], [6.913, 6.107, 16.303], [8.601, 3.986, 18.259], [5.998, 4.387, 17.778], [5.978, 10.112, 16.569], [5.792, 7.442, 22.011], [0.452, 4.159, 13.307], [2.429, 0.661, 16.059], [10.465, 10.224, 13.944], [4.339, 5.783, 18.348], [9.781, 8.568, 10.206], [2.25, 0.261, 19.667], [3.81, 2.186, 16.049], [6.166, 9.132, 20.06], [10.076, 2.35, 18.241], [9.705, 6.402, 14.499], [9.017, 10.19, 15.634], [5.245, 7.669, 17.461], [4.996, 2.38, 17.631], [1.99, 2.332, 12.285], [7.538, 0.492, 20.04], [6.133, 0.549, 22.074], [3.898, 10.324, 18.126], [1.873, 5.79, 12.58], [3.809, 0.723, 21.098], [7.137, 9.545, 14.724], [3.448, 3.677, 18.729], [3.557, 9.016, 15.984], [9.801, 9.58, 17.478], [3.179, 0.251, 11.104]]}, "structure_after_r2SCAN": {"cell_angstrom": [10.5, 10.5, 31.0], "elements": "O Si O Si O O O Si Si Si Si O O O O O O O Si O O O O O O O O Si Si O O O Si Si Si Si O O O O O Si O Si Si O O Si O O O Si Si Si O O Si O O O O O O O O O O Si Si O O Si O O O Hf Hf O O O O Hf Hf O O Hf O O O Hf Hf O Hf O O O O O O Hf Hf Hf O Hf Hf O O O O O O O O O Hf Hf Hf O O O O Hf Hf O O O Hf O O Hf O Hf Hf O Hf O O O O Hf O O O O O Tb O O O O O Tb Tb Tb O Tb O O Tb Tb O O Tb O Tb O O Tb O Tb O O Tb O", "tags": "000111001000100001110011001000101100001100001110000111111100111110111110122111221122221221111121112222111211111111122221222222111121212122122222111111111111111111111111111111", "positions_angstrom": [[5.39, 8.342, 5.927], [2.246, 3.444, 6.011], [2.34, 6.485, 7.995], [2.655, 9.265, 11.262], [8.954, 5.872, 10.21], [5.82, 9.355, 13.132], [1.194, 2.421, 5.293], [0.856, 8.887, 6.509], [8.979, 4.383, 9.575], [4.861, 2.137, 6.625], [2.404, 6.354, 6.366], [0.125, 1.775, 7.618], [9.92, 1.247, 12.364], [1.341, 10.381, 6.072], [5.27, 7.155, 8.243], [6.27, 3.005, 6.637], [5.158, 4.375, 8.486], [3.956, 4.85, 12.44], [2.629, 1.687, 10.841], [1.413, -0.319, 17.11], [3.773, 2.955, 5.718], [7.704, 4.504, 8.521], [7.335, 1.768, 12.38], [1.265, 9.618, 11.932], [3.962, 6.274, 5.997], [1.108, 8.76, 8.107], [2.61, 8.298, 9.957], [6.443, 4.4, 7.49], [5.823, 9.786, 6.541], [7.312, 9.922, 5.952], [8.251, 0.161, 10.493], [1.628, 7.661, 5.771], [4.995, 8.365, 16.835], [7.05, 3.06, 11.437], [0.986, 2.712, 8.598], [5.941, 8.342, 9.098], [6.418, 5.698, 6.498], [5.719, 9.681, 8.169], [3.537, 8.426, 12.361], [0.852, 1.149, 14.488], [4.353, 1.982, 8.177], [0.433, 1.247, 6.115], [5.031, 0.62, 6.067], [8.786, 10.09, 6.504], [0.572, 2.1, 13.162], [5.401, 8.458, 10.592], [0.371, 6.301, 16.418], [1.553, 7.498, 9.009], [9.752, 8.802, 6.242], [9.444, 0.815, 5.653], [1.853, 4.984, 5.676], [5.374, 5.228, 13.069], [9.95, 7.005, 10.794], [5.163, 8.264, 12.209], [3.513, 3.006, 10.383], [5.696, 6.788, 12.66], [8.423, 0.621, 12.024], [6.044, 2.616, 10.242], [0.121, 3.906, 9.246], [8.699, 10.322, 8.12], [7.548, 8.235, 9.193], [5.51, 5.016, 14.642], [6.523, 4.305, 12.295], [0.843, 6.497, 10.06], [1.456, 1.682, 9.736], [2.088, 3.343, 7.61], [10.232, 6.889, 12.355], [8.59, 9.446, 9.487], [4.773, 3.029, 9.346], [8.495, 3.363, 10.726], [8.406, 9.788, 12.899], [5.295, 6.881, 6.641], [1.213, 8.396, 15.04], [8.016, -0.485, 25.104], [7.688, 8.265, 23.29], [4.956, 4.543, 21.037], [5.113, 8.449, 20.975], [9.01, 6.658, 21.274], [10.457, -0.48, 25.053], [5.159, 8.272, 23.094], [0.965, 8.16, 19.13], [2.12, 3.096, 19.298], [1.325, 3.015, 23.579], [2.765, 3.014, 25.105], [5.206, 6.52, 25.052], [9.162, 4.766, 24.679], [6.301, 3.065, 21.424], [8.016, 3.015, 25.108], [2.438, 1.265, 23.291], [7.507, 3.08, 19.158], [7.623, 6.515, 19.732], [9.172, -0.58, 21.166], [10.051, 4.643, 17.438], [2.814, 6.216, 17.477], [2.766, -0.486, 25.105], [9.122, 4.289, 15.712], [8.448, 4.493, 20.284], [8.352, 5.73, 17.973], [7.688, 1.267, 23.292], [3.91, 4.765, 24.68], [3.911, 8.264, 24.679], [6.575, 3.017, 23.58], [9.323, -0.025, 18.084], [10.179, 4.915, 21.081], [10.241, 8.28, 20.895], [2.438, 8.265, 23.291], [0.683, 4.959, 19.302], [3.372, 4.908, 19.735], [3.479, 7.722, 20.139], [8.637, 1.747, 20.296], [6.221, 1.341, 19.238], [6.047, 4.802, 19.364], [1.16, 3.318, 17.454], [8.178, 6.824, 14.823], [5.124, 1.298, 20.985], [1.325, -0.484, 23.58], [9.162, 1.266, 24.681], [10.457, 3.021, 25.049], [10.411, 1.272, 23.095], [1.116, 6.509, 21.372], [8.017, 6.515, 25.104], [1.326, 6.516, 23.577], [9.161, 8.265, 24.68], [2.766, 6.514, 25.103], [10.41, 8.275, 23.093], [10.409, 4.774, 23.094], [2.152, 6.519, 19.39], [1.832, 5.697, 14.096], [1.154, -0.564, 21.353], [2.248, 6.84, 15.595], [2.438, 4.764, 23.29], [10.343, 1.128, 20.974], [6.575, 6.516, 23.579], [3.736, 2.763, 20.92], [6.575, -0.485, 23.578], [1.136, 1.336, 19.332], [7.688, 4.765, 23.293], [10.457, 6.52, 25.05], [0.794, 3.084, 21.331], [3.911, 1.264, 24.681], [5.16, 1.271, 23.096], [5.206, 3.02, 25.052], [5.207, -0.483, 25.051], [5.159, 4.774, 23.095], [8.928, 8.06, 19.214], [7.151, 5.35, 16.043], [9.063, 2.933, 17.966], [6.333, 3.349, 17.228], [6.168, 9.465, 16.435], [6.066, 6.451, 21.415], [0.259, 3.679, 13.206], [2.808, -0.349, 15.394], [10.461, 9.607, 13.659], [4.537, 4.68, 17.711], [9.758, 8.504, 10.166], [2.386, -0.626, 19.195], [3.986, 1.295, 15.53], [6.386, 8.2, 19.518], [10.525, 1.405, 17.002], [9.977, 5.657, 14.287], [9.193, 9.581, 15.488], [5.598, 6.854, 17.087], [5.303, 1.319, 17.073], [1.969, 2.219, 12.245], [7.762, -0.42, 19.521], [6.366, -0.412, 21.495], [4.062, 9.384, 17.748], [1.958, 4.882, 12.142], [3.998, -0.274, 20.636], [7.303, 8.822, 14.62], [3.706, 2.633, 18.198], [3.902, 8.117, 15.569], [10.111, 8.62, 17.194], [3.363, 0.251, 10.917]]}, "notes_on_the_results": {"known_limit": "Where our DFT code holds a lanthanide's 4f shell in the core, it uses pslibrary's PAW files with an added f projector. That projector was set by agreement with VASP, so a repeat in VASP isn't wholly independent. "}, "run_times": ["melt and quench of 2 cells with the learned potential PET-MAD, 64 runs (174 atoms): 2,714 to 5,619 s each on 4 vCPUs (AMD EPYC, Intel Xeon).", "r²SCAN relaxation in our DFT code, 128 runs (174 atoms): 144 to 793 s each on 16 vCPUs (AMD EPYC, Intel Xeon).", "HSE06 single point in our DFT code, 4 runs (174 atoms): 538 to 1,112 s each on 16 vCPUs (AMD EPYC, Intel Xeon)."]}